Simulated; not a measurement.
{"formula": "Pb2EuAtF5", "space_group": "P4/nmm", "property": "plasma frequency and Fermi velocity", "method": {"name": "r²SCAN", "program": "The DFT code and BoltzTraP2 26.3.1", "known_error": "In our tests on 28 metals, its plasma frequencies missed the measured ones by 13% in the median and were mostly too high, most of all in the magnets Fe and FeSn, at 1.7 and 2.6 times the measured."}, "notes": ["BoltzTraP2 interpolated the bands from 390 irreducible k-points. The sums over the Fermi surface are at 300 K, without spin–orbit coupling. The plasma frequency is Drude's, unscreened. All electrons are taken to have one mean free path λ, which isn't calculated. Correlations that make electrons heavier are left out.", "r²SCAN puts europium's filled 4f states too high, so the real crystal may be a semiconductor, with no Fermi surface.", "These are the figures of the magnetic order that is given, and can change much with that order.", "The remaining notes are on the crystal's structure and ground state.", "Nearly all the compounds of At from which the hull is built are copies of like elements' compounds, so a missing competing phase is likelier than usual.", "r²SCAN can make the volume of a compound of divalent Eu 5% too small. Spin–orbit coupling, left out unless a result names it, is strong in At. In our r²SCAN tests it raised four astatides' formation energies by 0.2 eV per At atom, lowered KAtF₄'s by as much, and narrowed the astatides' gaps by up to 0.9 eV.", "Going by its formulas, the lowest mixture of competing phases holds more trivalent Eu than the crystal does. r²SCAN binds that ion too weakly, and so puts the crystal too low against that mixture, by up to about 30 meV per atom.", "r²SCAN can choose the wrong magnetic order in a metal."], "caution": "Some of these results are doubtful; see the notes after them.", "values": {"plasma_frequency_eV": 0.65, "rms_fermi_velocity_1e5_m_per_s": 1.66, "resistivity_times_mean_free_path_1e-16_ohm_m2": 442, "lowest_plasma_frequency_eV": 0.62, "highest_plasma_frequency_eV": 0.66, "resistivity_times_mean_free_path_along_best_axis_1e-16_ohm_m2": 426, "resistivity_times_mean_free_path_along_worst_axis_1e-16_ohm_m2": 476, "spin_polarisation_of_current_percent": 5}, "structure": {"origin_choice": 2, "cell": {"a": 6.021, "c": 9.828}, "sites": [["Pb", "2c", 0.25, 0.25, 0.2542], ["Pb", "2c", 0.25, 0.25, 0.7123], ["Eu", "2a", 0.75, 0.25, 0], ["At", "2b", 0.75, 0.25, 0.5], ["F", "2c", 0.25, 0.25, 0.0242], ["F", "8j", 0.0116, 0.0116, 0.8388]], "relaxed_in": "r²SCAN", "starting_structure": "a guess, made by putting other elements into another crystal's structure, with its cell estimated from like compounds, by learned potentials and a fit to DFT's volumes"}, "ground_state": {"method": "r²SCAN", "program": "dft", "energy_above_hull_meV_per_atom": 83, "magnetic_order": "ferromagnetic", "kind_of_order_is_decided_in_this_method": false}, "notes_on_the_results": {"notes": ["The plasma frequency is 0.66 eV in the ab plane and 0.62 along c, with a root mean square of 0.65.", "The resistivity times λ is 426 × 10⁻¹⁶ Ω m² in the ab plane and 476 along c, with a harmonic mean of 442.", "The mean plasma frequency is 0.47 eV for the majority spin and 0.44 eV for the minority spin, which add in squares. In these sums the two spins have 0.11 and 0.01 states per eV and atom, with root-mean-square velocities of 1.25 and 4.32 × 10⁵ m/s. With one relaxation time, the current's spin polarisation is 5%, in favour of the majority spin.", "In this method it has few carriers, whose number rests on a slight overlap of the bands, so these figures are only rough.", "The remaining notes are on the crystal's structure and ground state.", "The magnetic order is undecided, since the lowest states are too close to rank with confidence.", "r²SCAN puts europium's filled 4f states too high, which often closes a gap, and then makes its magnetic order unreliable. In that functional the crystal's electrons nearly fill whole bands, so the real one may well be a semiconductor.", "Spin–orbit coupling takes the ground state's density of states at the Fermi level from 0.15 to 0.00 per eV per atom."]}, "run_times": {"this_property": ["r²SCAN single point with band energies, 7 runs (18 atoms, 256 k-points, spin-polarised): from 50 s (bands at 72 k-points) to 4.2 min (bands at 390 k-points) on 16 vCPUs, summing to 19 min.", "BoltzTraP2, band interpolation and Boltzmann transport, 4 runs (18 atoms, 20 bands): from 5 s (30 irreducible k-points) to 8 s (390 irreducible k-points) on 4 vCPUs (AMD EPYC), summing to 26 s.", "Together these used 5.2 vCPU-hours."]}}